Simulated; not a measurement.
{"formula": "LiTlMoO4", "space_group": "Cm", "property": "refractive index and optical absorption", "method": {"name": "r²SCAN by independent particles, moved to HSE06's gap, without excitons, local fields, phonons or spin–orbit coupling", "program": "dft", "known_error": "In our tests on 54 crystals with direct gaps over 1.2 eV, it missed the refractive index measured below the gap by 3% on average, while Abbe numbers were about a quarter too high, and absorption near the edge was often only half the measured."}, "notes": ["If p, d or f levels of Tl form a band edge, spin–orbit coupling mixes them, which can brighten a weak or forbidden transition, though not one that parity forbids.", "The onsets share the error of HSE06's gap. In our tests on 35 oxides of early transition metals to which it gave over 4 eV, HSE06's gap was always wider than the measured one, mostly an edge of absorption, by 1.0 eV on average.", "Coordinates of k are in the reciprocal axes of the conventional cell.", "The remaining notes are on the crystal's structure and ground state.", "In a wide-gap oxide of Ti, V, Nb, Ta, Mo or W, the gap in r²SCAN is typically 0 to 15% below the measured edge of absorption, by our tests.", "With spin–orbit coupling a gap in r²SCAN is usually too narrow, so it needn't be nearer the real one than the gap without."], "caution": "Some of these results are doubtful; see the notes after them.", "structure": {"cell": {"a": 9.497, "b": 5.845, "c": 5.339, "beta": 122.35}, "sites": [["Li", "2a", 0, 0, 0], ["Tl", "2a", 0.2541, 0, 0.7334], ["Mo", "2a", 0.7519, 0, 0.2561], ["O", "2a", 0.7868, 0, 0.9636], ["O", "2a", 0.9468, 0, 0.5992], ["O", "4b", 0.138, 0.2522, 0.2313]], "relaxed_in": "r²SCAN", "starting_structure": "a calculated one from the Open Quantum Materials Database"}, "values": {"refractive_index_at_long_wavelengths": 1.93, "electronic_permittivity": 3.71, "refractive_index_at_589_nm": 1.98, "refractive_index_at_589_nm_by_polarisation": {"at 16° from c": 1.97, "at 17° from a": 1.98, "along b": 1.98}, "birefringence_at_long_wavelengths": 0.011, "birefringence_at_589_nm": 0.014, "abbe_number": 25, "onset_of_direct_absorption_at_1_per_μm_eV": 5.07, "onset_above_band_gap_eV": 0.36, "onset_of_direct_absorption_at_10_per_μm_eV": 5.16, "direct_absorption_at_589_nm_per_μm": 0, "efficiency_of_an_ideal_solar_cell_0.5_μm_thick_by_direct_absorption_percent": 0.0}, "ground_state": {"method": "r²SCAN", "program": "dft", "energy_above_hull_meV_per_atom": 1, "magnetic_order": "none"}, "notes_on_the_results": {"notes": ["Every transition is moved up by 0.79 eV, which makes the least direct gap 5.06 eV, as in HSE06. The band gap in HSE06 is 4.71 eV, and without phonons nothing is absorbed between the two.", "The transition across r²SCAN's least direct gap, at the zone-boundary point k = (0, 0, 0.5), is weak: its Kane energy 2|p|²/m is 0.69 eV, as a mean over polarisations. The first transition at that point whose mean Kane energy is 1 eV or more lies 0.47 eV higher.", "The polarisations' onsets lie close together: their spread, from where one reaches 1 per μm to where all do, is 0.08 eV.", "Up to 12 eV, the mean ε₂, smoothed by 0.1 eV, has peaks of 7.1 at 6.3 eV and 6.0 at 8.9 eV.", "Spin–orbit coupling, which is left out, narrows the least direct gap by 0.07 eV, and may move the onsets by as much.", "The remaining notes are on the crystal's structure and ground state.", "The crystal's relaxation began in space group Cc with 14 atoms in the primitive cell, and ended within 0.03 Å of the higher symmetry of space group Cm."]}, "run_times": {"this_property": ["HSE06 single point with band energies (7 atoms, 48 k-points, bands at 2 k-points): 8 s on 16 vCPUs (AMD EPYC).", "r²SCAN single point with independent-particle optics (7 atoms, 144 k-points, 58 bands, k·p interpolation between the k-points): 46 s on 4 vCPUs (Intel Xeon).", "r²SCAN single point with independent-particle optics (7 atoms, 144 k-points, 1 k-point for the optics, 20 empty bands): 24 s on 4 vCPUs (Intel Xeon).", "Together these used 6.8 vCPU-minutes."]}}